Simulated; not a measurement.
{"formula": "LaRh2Zn9", "space_group": "I4_1/amd", "property": "relaxed structure and formation energy", "method": {"name": "r²SCAN", "program": "dft", "known_error": "On alloys and other crystals with few anions or none in our tests, it missed measured formation enthalpies by 0.05 eV per atom and volumes by 1.5% on average. Its competing phases and elements may have used any of our builds. Put on one zero, their energies agreed within 0.13 meV per atom in nine of ten, but about one magnetic run in fifty ended in another state."}, "notes": ["A learned potential took the relaxation's first steps, and DFT finished it. No distortion of lower symmetry was looked for, except any that an order of spins or orbitals brings, so the crystal may be unstable against one.", "The hull is built from a list of measured and predicted phases of these elements, in the same method. Most of those were relaxed by a learned potential and then loosely by DFT, which in a few left the potential's cell as it was.", "In our tests the cohesive energies of 22 transition metals missed by 0.4 eV per atom on average, and a compound carries its elements' errors in proportion.", "The states at the Fermi level are averaged over about 0.1 eV.", "A label such as Zn1 counts that element's sites, in the structure's order.", "The formation energy is relative to double hcp La, fcc Rh and hcp Zn.", "Our list of phases has no other structure of this formula, so none was compared."], "values": {"formation_energy_eV_per_atom": -0.403, "energy_above_hull_meV_per_atom": 10, "cohesive_energy_eV_per_atom": 2.74, "band_gap_eV": 0.0, "states_at_fermi_level_per_eV_per_atom": 0.42, "unenhanced_sommerfeld_coefficient_mJ_per_K2_per_mol_of_atoms": 1.0, "density_g_per_cm3": 8.17, "volume_Å3_per_atom": 15.81, "magnetic_order": "none", "dimensions_of_bonding": 3, "is_polar": false, "nearest_neighbours_Å": {"Rh–Zn": 2.57, "La–Zn": 3.31}, "neighbours": {"La": "18 Zn (8 at 3.31, 8 at 3.35 and 2 at 3.46 Å) and 4 Rh at 3.68 Å", "Rh": "10 Zn (4 at 2.57, 4 at 2.59 and 2 at 2.76 Å) and 2 La at 3.68 Å", "Zn1": "4 Rh at 2.76 Å, 8 Zn at 2.84 Å and 2 La at 3.46 Å", "Zn2": "2 Rh at 2.57 and 2.59 Å, 8 Zn at 2.57 to 2.90 Å and 2 La at 3.31 and 3.35 Å"}, "lowest_mixture_of_other_formulas": [{"formula": "La2Zn17", "space_group": "R-3m", "share_of_atoms": 0.413, "formation_energy_eV_per_atom": -0.298, "structure_is_from": "the Materials Project"}, {"formula": "RhZn3", "space_group": "I4/mmm", "share_of_atoms": 0.348, "formation_energy_eV_per_atom": -0.386, "structure_is_from": "Alexandria"}, {"formula": "LaRh2Zn3", "space_group": "P6/mmm", "share_of_atoms": 0.239, "formation_energy_eV_per_atom": -0.65, "structure_is_from": "our own calculations"}], "energy_above_that_mixture_meV_per_atom": 10}, "structure": {"origin_choice": 2, "cell": {"a": 10.478, "c": 6.911}, "sites": [["La", "4a", 0, 0.75, 0.125], ["Rh", "8d", 0, 0, 0.5], ["Zn", "4b", 0, 0.25, 0.375], ["Zn", "32i", 0.1228, 0.0427, 0.1854]], "relaxed_in": "r²SCAN", "before_relaxation": {"source": "a calculated one from the Alexandria database", "space_group": "I4_1/amd", "origin_choice": 2, "cell": {"a": 10.589, "c": 7.003}, "sites": [["La", "4a", 0, 0.75, 0.125], ["Rh", "8d", 0, 0, 0.5], ["Zn", "4b", 0, 0.25, 0.375], ["Zn", "32i", 0.1222, 0.0427, 0.1842]]}}, "notes_on_the_results": {"notes": ["The relaxed crystal is itself among the listed phases, one from Alexandria.", "No lower state came from starting with parallel or opposed spins."]}, "run_times": {"relaxation_and_ground_state": ["The learned potential PET-MAD, first guess at the structure, which DFT may not use (24 atoms): 15 s on 4 vCPUs (AMD EPYC).", "r²SCAN single point, 2 runs (24 atoms): 23 s (96 k-points, light settings) and 47 s (32 k-points, spin-polarised) on 4 vCPUs (Intel Xeon).", "r²SCAN single point, 10 runs: from 14 s (24 atoms, 96 k-points, spin-polarised, light settings) to 99 s (48 atoms, 108 k-points, spin-polarised, light settings) on 16 vCPUs (Intel Xeon), summing to 5.2 min.", "r²SCAN relaxation (24 atoms, 96 k-points, 5 steps): 16 s on 16 vCPUs (Intel Xeon).", "r²SCAN single point with band energies (24 atoms, 160 k-points, bands at 81 k-points): 28 s on 16 vCPUs (Intel Xeon).", "Together these used 1.7 vCPU-hours."]}}